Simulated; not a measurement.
{"formula": "HgCd2Te2Se", "space_group": "Cmc2_1", "property": "point defect", "of": {"defect": "Se vacancy"}, "method": {"name": "r²SCAN+rVV10 supercell at one k-point, searched from several starting structures in PBEsol, corrected for its size, and set against HSE06's band edges", "program": "VASP 6.6.1, with our DFT code for the band edges and the permittivity, and pydefect 0.10.1 for the correction", "known_error": "Seven anion vacancies' levels were 0.6 eV from measured ones on average; formation energies were 0.5 eV off for Schottky and Frenkel pairs, nearly all in halides, and a like calculation of neutral oxygen vacancies was 0.8 eV off."}, "notes": ["Charges from +2 to −2 were calculated, in a supercell of 48 atoms whose images lie 10.8 Å apart. There, at one mean-value k-point, away from Γ, VASP relaxed 14 defect structures with PBEsol, and then, with r²SCAN+rVV10, the best at each charge that the defect held. A relaxation stops, often at its first step in the second functional, once it is predicted to gain under 4 meV more in the first or 8 meV in the second, and that gain is counted. One that runs out of steps may have up to 50 meV left. The size correction (after Kumagai and Oba) uses a static permittivity of 12.6 to 13.7 by axis.", "Only the nearest neighbours are listed, so longer bonds may be left out.", "The remaining notes are on the crystal's structure and ground state.", "Without spin–orbit coupling, a narrow gap in r²SCAN+rVV10 of a compound of Sb, Te, Hg or Tl can be too wide as well as too narrow.", "With spin–orbit coupling a gap in r²SCAN+rVV10 is usually too narrow, so it needn't be nearer the real one than the gap without."], "caution": "Some of these results are doubtful; see the notes after them.", "structure": {"cell": {"a": 13.528, "b": 7.801, "c": 7.404}, "sites": [["Hg", "4a", 0, 0.1631, 0], ["Cd", "8b", 0.158, 0.3232, 0.4751], ["Te", "8b", 0.1656, 0.3336, 0.8561], ["Se", "4a", 0, 0.1575, 0.361]], "relaxed_in": "r²SCAN+rVV10", "starting_structure": "a calculated one from the Alexandria database"}, "values": {"host_band_gap_eV": 1.01, "stable_charges": [2, 0], "transition_levels": [{"charges": "+2/0", "above_valence_band_eV": 0.33, "below_conduction_band_eV": 0.68}], "formation_energy_with_fermi_level_at_valence_band_top_eV": {"+2": 0.6, "0": 1.25, "-1": 2.43, "-2": 3.38}, "formation_energy_with_fermi_level_in_mid_gap_eV": 1.25, "growth_for_these_energies": {"favours_the_defect": "most", "chemical_potentials_from_elements_at_0_K_eV": {"Se": -0.74}, "in_equilibrium_with": ["the phases into which the crystal would decompose, in its place", "elemental Hg", "solid CdSe from the Materials Project", "solid CdTe from the Materials Project", "solid HgTe from the Materials Project"]}, "opposite_growth": {"chemical_potentials_from_elements_at_0_K_eV": {"Se": -0.42}, "in_equilibrium_with": ["the phases into which the crystal would decompose, in its place", "elemental Te", "solid CdSe from the Materials Project", "solid CdTe from the Materials Project"], "adds_to_formation_energy_eV": 0.32}}, "ground_state": {"method": "r²SCAN+rVV10", "program": "our DFT code", "energy_above_hull_meV_per_atom": 35, "magnetic_order": "none"}, "notes_on_the_results": {"notes": ["Aligned by the mean electrostatic potential, HSE06's valence-band top lies 0.22 eV below r²SCAN+rVV10's, and its conduction-band bottom 0.22 eV above r²SCAN+rVV10's, whose gap is 0.57 eV with the supercell's settings. These values leave out spin–orbit coupling, which narrows the ground state's gap by 0.19 eV. Unless it is said below, a deep level stays put while those edges move, so its depth changes by that edge's shift.", "The level (+2/0) takes more than one electron at once (negative U), and there the charge +1 lies 0.60 eV higher with its electron self-trapped (and its self-interaction taken out). No negative state was found to be stable in the gap (though the crossing (0/−2) lies only 0.05 eV inside the conduction band).", "At a charge of +2, its 2 nearest Cd (at first 2.64 Å away) move about 0.7 Å outwards, and its 2 nearest Hg (at first 2.67 to 2.70 Å away) move about 0.7 Å outwards. At a charge of 0, one Hg atom nearby moves 1.8 Å towards the site, and then has 1 Cd at 2.91 Å, 1 Hg at 3.20 Å, 1 Se at 3.24 Å and 1 Te at 3.45 Å.", "At a charge of −2 it or the atoms near it can rearrange, but the best such structure that was found misses being stable by 0.11 eV where it comes nearest: one Hg atom nearby moves 1.7 Å towards the site, and then has 1 Cd at 2.75 Å, 1 Se at 3.01 Å, 1 Te at 3.11 Å and 1 Hg at 3.14 Å, while one other Hg atom moves 1.4 Å towards the site.", "These energies put the crystal 35 meV per atom above its competing phases of other formulas, so it is taken as level with them, which narrows the chemical potentials' range or fixes them.", "With the Fermi level at the valence-band top, the formation energy is 1.53 eV at a charge of +1. By these runs that charge is never stable."]}, "run_times": {"this_property": ["Our DFT code, r²SCAN single point, 2 runs (12 atoms): 14 s (3×3×3 k-mesh) and 35 s (5×5×5 k-mesh) on 4 vCPUs (AMD EPYC).", "Our DFT code, r²SCAN single point with band energies (12 atoms, 72 k-points, bands at 76 k-points): 23 s on 16 vCPUs (AMD EPYC).", "Our DFT code, r²SCAN single point with band energies (12 atoms, 72 k-points, bands at 4 k-points): 23 s on 4 vCPUs (AMD EPYC).", "Our DFT code, HSE06 single point (12 atoms, 36 k-points): 2.3 min on 16 vCPUs (AMD EPYC).", "Our DFT code, r²SCAN single point with band energies (12 atoms, 60 k-points, bands at 4 k-points): 24 s on 4 vCPUs (AMD EPYC).", "Our DFT code, r²SCAN DFPT Γ-point phonons, permittivity and Born charges with their ground state (12 atoms, 5×5×5 k-mesh, further k-points of its own for the field's response): 3.7 min on 16 vCPUs (AMD EPYC).", "pydefect, finite-size charge corrections, 22 runs: 2 to 5 s each on 4 vCPUs, summing to 63 s.", "Its runs, timed or not, include those on the perfect crystal, and any on an element, but not those behind its hull of competing phases."]}}